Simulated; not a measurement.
{"formula": "NbW3Be8", "space_group": "P3m1", "property": "plasma frequency and Fermi velocity", "method": {"name": "r²SCAN", "program": "The DFT code and BoltzTraP2 26.3.1", "known_error": "In our tests on 28 metals, its plasma frequencies missed the measured ones by 13% in the median and were mostly too high, most of all in the magnets Fe and FeSn, at 1.7 and 2.6 times the measured."}, "notes": ["BoltzTraP2 interpolated the bands from 523 irreducible k-points. The sums over the Fermi surface are at 300 K, without spin–orbit coupling. The plasma frequency is Drude's, unscreened. All electrons are taken to have one mean free path λ, which isn't calculated. Correlations that make electrons heavier are left out."], "values": {"plasma_frequency_eV": 3.54, "rms_fermi_velocity_1e5_m_per_s": 4.55, "resistivity_times_mean_free_path_1e-16_ohm_m2": 18.6, "lowest_plasma_frequency_eV": 2.81, "highest_plasma_frequency_eV": 4.67, "resistivity_times_mean_free_path_along_best_axis_1e-16_ohm_m2": 10.8, "resistivity_times_mean_free_path_along_worst_axis_1e-16_ohm_m2": 29.4}, "structure": {"cell": {"a": 4.487, "c": 7.356}, "sites": [["Nb", "1a", 0, 0, 0], ["W", "1a", 0, 0, 0.375], ["W", "1b", "1/3", "2/3", 0.4986], ["W", "1b", "1/3", "2/3", 0.866], ["Be", "1c", "2/3", "1/3", 0.4344], ["Be", "1c", "2/3", "1/3", 0.9329], ["Be", "3d", 0.4959, 0.5041, 0.1877], ["Be", "3d", 0.8366, 0.1634, 0.683]], "relaxed_in": "r²SCAN", "starting_structure": "a calculated one, made by putting other elements into a structure from the Materials Project or the Crystallography Open Database and relaxing it with the learned potential PET-OMat"}, "ground_state": {"method": "r²SCAN", "program": "dft", "energy_above_hull_meV_per_atom": 6, "magnetic_order": "none"}, "notes_on_the_results": {"notes": ["The plasma frequency is 2.81 eV in the ab plane and 4.67 along c, with a root mean square of 3.54. On their own k-mesh, these sums have 0.25 states per eV and atom at the Fermi level.", "The resistivity times λ is 29.4 × 10⁻¹⁶ Ω m² in the ab plane and 10.8 along c, with a harmonic mean of 18.6."]}, "run_times": {"this_property": ["r²SCAN single point with band energies (12 atoms, 450 k-points, bands at 82 k-points): 24 s on 4 vCPUs (Intel Xeon).", "r²SCAN single point with band energies, 4 runs (12 atoms, 450 k-points): from 12 s (bands at 202 k-points) to 21 s (bands at 320 k-points) on 16 vCPUs (Intel Xeon), summing to 62 s.", "BoltzTraP2, band interpolation and Boltzmann transport, 3 runs (12 atoms, 4 bands): from 4 s (82 irreducible k-points) to 4 s (523 irreducible k-points) on 4 vCPUs (AMD EPYC), summing to 12 s.", "Together these used 19 vCPU-minutes."]}}